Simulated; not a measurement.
{"pair": "Be–Y", "atomic_numbers": [4, 39], "series": ["Short-range repulsion between Be and another atom", "Short-range repulsion between Y and another atom"], "about": "The energy of two neutral atoms as they're pushed together, over that of the separate atoms in the same method. It sets how an ion scatters and slows in plasma etching, sputtering and implantation. Each value is that of the lowest electronic state found with the nuclei at rest. A real collision can be too fast to stay in that state, and can eject electrons, and in a solid the neighbours change the last few eV.", "method": "All-electron calculations in PySCF, spin-unrestricted, with scalar relativity (spin-free X2C), Gaussian nuclei, density fitting and no spin–orbit coupling. The basis is Dyall's uncontracted all-electron triple-zeta one, to which we added even-tempered diffuse functions, and d and f functions in its gaps. It has no counterpoise correction. Of the functionals, r²SCAN is the main one, and only ωB97M-V has a term for dispersion.", "search": "At each distance r²SCAN searched the spins and the numbers of filled σ, π, δ and φ orbitals, in the like double-zeta basis, with real orbitals and the symmetry C2v. It moved one electron at a time, tried the neighbouring distances' configurations and orbitals, and tried opposite spins on the two atoms. The other methods ranked up to twelve of its configurations within 2 eV of its lowest, in that basis. Its own lowest few and each of theirs were then run in the triple-zeta basis, where each method gives its lowest. They all start from r²SCAN's orbitals, so they can miss a state that it puts higher or lacks, as where Hartree–Fock would part the two spins further, or slide into another of the same symmetry. No solution's stability was tested, so one may be a saddle point, and too high. For each free atom, up to eight within 2 eV were run in every method. A d-block atom was also run from every high-spin filling of its s and d orbitals, and of their hybrids. Under about 100 eV, Hartree–Fock then made a like search of its own for the pair, and gives the lower of its two results. MP2 and CCSD(T) weren't run on that search's states.", "correlated_methods": "CCSD(T) is unrestricted MP2 in the triple-zeta basis, plus the difference between CCSD(T) and MP2 in the double-zeta one, without its highest empty orbitals. For the pair it's the lowest over the configurations that are lowest in r²SCAN, ωB97M-V or MP2. A run with an amplitude over 0.6 has broken down, and isn't counted, for the pair or for an atom. CCSD(T) also needs the same Hartree–Fock determinant in both bases. So under 100 eV it isn't given where a jump in the difference between their MP2 correlation energies suggests otherwise, as at about 0.2% of points. MP2 and CCSD(T) correlate the outer 33 of the 43 electrons, and are given only at distances where a gap still lies between those and the rest. In MP2 tests of four heavy pairs that freeze shallow shells, that raised the repulsion by up to 4% at 20 to 110 eV, and by up to 16% at a few eV.", "formulas": "ZBL, Kr–C and Molière aren't calculations of this pair. They're the general screened Coulomb formulas that simulators of sputtering and implantation use, with the last two on Firsov's screening length, as in SDTrimSP's manual (Mutzke et al., report IPP 2019-02).", "numerical_checks": "A sample of 89 pairs was searched again, about twice as widely. Atoms with open d shells are the hardest to search, and there is one such atom in 39 of those pairs, and two in 14. Of the sample's 1845 distances, the second search was over 0.05 eV lower at 5 (at worst by 0.08 eV, for Mg–La at 2.2 Å, or 4% of its energy of 2.11 eV), and the first at 4 (at worst by 0.12 eV, for Br–Zr at 2 Å, or 7.1% of its energy of -1.67 eV). At 24 test geometries of 12 pairs, a much finer grid, exact integrals on the same density, and dropping fewer nearly dependent functions each moved r²SCAN's repulsion by at most 0.004 eV, and at most 0.7%.", "lab_check": "This sort of pair hasn't been checked against measurements, which we have only for pairs of noble gases. Pairs of noble gases missed our check against 26 curves of 14 pairs, which were fitted to the scattering of fast beams between 1954 and 1974, and mostly come from one review (Leonas, Sov. Phys. Usp. 15, 266 (1973)). At the middles of those curves, from 0.4 to 78 eV, r²SCAN's closest approach is off by a mean 5.4% (the mark was 5%, the signed mean is +3.7% and the worst 13%), CCSD(T)'s by 5.4% and the ZBL formula's by 9.7%. In its changes between pairs, of a mean 0.61 Å, r²SCAN is off by 21% (the mark was a third), with the right sign in 219 of the 222 over 0.1 Å.", "doubts": ["Some of these results are doubtful; see the notes after them."], "free_atoms_in_r²SCAN": {"Be": {"spin": 0, "highest_filled_level_eV": -5.75}, "Y": {"spin": 1, "highest_filled_level_eV": -3.2}}, "energies_eV": [{"distance_Å": 0.1, "r²SCAN": 10730.7, "LDA": 10726.0, "PBE0": 10729.8, "ωB97M-V": 10732.3, "Hartree–Fock": 10734.8, "MP2": 10731.6, "CCSD(T)": 10732.4, "ZBL": 10890.2, "Kr–C": 10895.0, "Molière": 10409.7}, {"distance_Å": 0.125, "r²SCAN": 7411.1, "LDA": 7406.7, "PBE0": 7410.3, "ωB97M-V": 7412.6, "Hartree–Fock": 7414.7, "MP2": 7411.7, "CCSD(T)": 7412.4, "ZBL": 7554.0, "Kr–C": 7537.8, "Molière": 7215.3}, {"distance_Å": 0.15, "r²SCAN": 5354.6, "LDA": 5350.8, "PBE0": 5354.0, "ωB97M-V": 5356.0, "Hartree–Fock": 5357.8, "MP2": 5354.9, "CCSD(T)": 5355.6, "ZBL": 5500.5, "Kr–C": 5485.8, "Molière": 5259.2}, {"distance_Å": 0.2, "r²SCAN": 3100.9, "LDA": 3097.1, "PBE0": 3100.5, "ωB97M-V": 3102.1, "Hartree–Fock": 3104.2, "MP2": 3101.1, "CCSD(T)": 3101.8, "ZBL": 3203.2, "Kr–C": 3209.4, "Molière": 3094.4}, {"distance_Å": 0.25, "r²SCAN": 2002.6, "LDA": 1997.9, "PBE0": 2002.3, "ωB97M-V": 2003.7, "Hartree–Fock": 2007.1, "MP2": 2003.2, "CCSD(T)": 2003.9, "ZBL": 2023.6, "Kr–C": 2046.6, "Molière": 1998.5}, {"distance_Å": 0.3, "r²SCAN": 1384.3, "LDA": 1379.0, "PBE0": 1384.2, "ωB97M-V": 1385.4, "Hartree–Fock": 1391.0, "MP2": 1385.6, "CCSD(T)": 1386.4, "ZBL": 1349.7, "Kr–C": 1379.9, "Molière": 1375.5}, {"distance_Å": 0.35, "r²SCAN": 979.0, "LDA": 974.6, "PBE0": 979.0, "ωB97M-V": 980.0, "Hartree–Fock": 985.2, "MP2": 980.3, "CCSD(T)": 981.0, "ZBL": 936.9, "Kr–C": 967.6, "Molière": 990.9}, {"distance_Å": 0.4, "r²SCAN": 700.6, "LDA": 697.1, "PBE0": 700.6, "ωB97M-V": 701.4, "Hartree–Fock": 705.6, "MP2": 701.5, "CCSD(T)": 702.1, "ZBL": 670.9, "Kr–C": 698.7, "Molière": 738.2}, {"distance_Å": 0.45, "r²SCAN": 510.5, "LDA": 507.5, "PBE0": 510.6, "ωB97M-V": 511.2, "Hartree–Fock": 514.8, "MP2": 511.2, "CCSD(T)": 511.7, "ZBL": 492.7, "Kr–C": 516.3, "Molière": 563.9}, {"distance_Å": 0.5, "r²SCAN": 379.9, "LDA": 377.2, "PBE0": 380.0, "ωB97M-V": 380.6, "Hartree–Fock": 383.8, "MP2": 380.5, "CCSD(T)": 381.0, "ZBL": 369.4, "Kr–C": 388.9, "Molière": 439.0}, {"distance_Å": 0.6, "r²SCAN": 224.1, "LDA": 221.8, "PBE0": 224.2, "ωB97M-V": 224.8, "Hartree–Fock": 227.7, "MP2": 224.8, "CCSD(T)": 225.3, "ZBL": 218.3, "Kr–C": 230.8, "Molière": 277.0}, {"distance_Å": 0.7, "r²SCAN": 141.4, "LDA": 139.1, "PBE0": 141.4, "ωB97M-V": 142.0, "Hartree–Fock": 144.7, "MP2": 141.9, "CCSD(T)": 142.4, "ZBL": 135.7, "Kr–C": 143.8, "Molière": 181.5}, {"distance_Å": 0.8, "r²SCAN": 91.6, "LDA": 89.49, "PBE0": 91.58, "ωB97M-V": 92.09, "Hartree–Fock": 94.69, "MP2": 92.16, "CCSD(T)": 92.65, "ZBL": 87.67, "Kr–C": 92.99, "Molière": 121.8}, {"distance_Å": 0.9, "r²SCAN": 59.57, "LDA": 57.65, "PBE0": 59.5, "ωB97M-V": 60.0, "Hartree–Fock": 62.37, "MP2": 60.11, "CCSD(T)": 60.58, "ZBL": 58.33, "Kr–C": 61.93, "Molière": 83.25}, {"distance_Å": 1.0, "r²SCAN": 38.65, "LDA": 36.97, "PBE0": 38.58, "ωB97M-V": 39.05, "Hartree–Fock": 41.17, "MP2": 39.19, "CCSD(T)": 39.61, "ZBL": 39.73, "Kr–C": 42.23, "Molière": 57.65}, {"distance_Å": 1.1, "r²SCAN": 25.18, "LDA": 23.71, "PBE0": 25.13, "ωB97M-V": 25.58, "Hartree–Fock": 27.47, "MP2": 25.75, "CCSD(T)": 26.1, "ZBL": 27.59, "Kr–C": 29.34, "Molière": 40.35}, {"distance_Å": 1.2, "r²SCAN": 16.63, "LDA": 15.36, "PBE0": 16.61, "ωB97M-V": 17.06, "Hartree–Fock": 18.72, "MP2": 17.35, "CCSD(T)": 17.53, "ZBL": 19.48, "Kr–C": 20.69, "Molière": 28.47}, {"distance_Å": 1.3, "r²SCAN": 11.24, "LDA": 10.15, "PBE0": 11.27, "ωB97M-V": 11.72, "Hartree–Fock": 13.14, "MP2": 12.12, "CCSD(T)": 12.14, "ZBL": 13.96, "Kr–C": 14.77, "Molière": 20.24}, {"distance_Å": 1.4, "r²SCAN": 7.82, "LDA": 6.903, "PBE0": 7.898, "ωB97M-V": 8.373, "Hartree–Fock": 9.546, "MP2": 8.791, "CCSD(T)": 8.732, "ZBL": 10.13, "Kr–C": 10.65, "Molière": 14.47}, {"distance_Å": 1.5, "r²SCAN": 5.56, "LDA": 4.807, "PBE0": 5.692, "ωB97M-V": 6.209, "Hartree–Fock": 7.183, "MP2": 6.61, "CCSD(T)": 6.495, "ZBL": 7.445, "Kr–C": 7.737, "Molière": 10.4}, {"distance_Å": 1.6, "r²SCAN": 3.973, "LDA": 3.348, "PBE0": 4.146, "ωB97M-V": 4.716, "Hartree–Fock": 5.465, "MP2": 5.127, "CCSD(T)": 4.945, "ZBL": 5.531, "Kr–C": 5.659, "Molière": 7.507}, {"distance_Å": 1.8, "r²SCAN": 1.948, "LDA": 1.416, "PBE0": 2.057, "ωB97M-V": 2.646, "Hartree–Fock": 2.893, "MP2": 2.752, "CCSD(T)": 2.802, "ZBL": 3.147, "Kr–C": 3.076, "Molière": 3.957}, {"distance_Å": 2.0, "r²SCAN": 0.43, "LDA": 0.008, "PBE0": 0.583, "ωB97M-V": 1.235, "Hartree–Fock": 1.346, "MP2": 1.395, "CCSD(T)": 1.244, "ZBL": 1.856, "Kr–C": 1.698, "Molière": 2.111}, {"distance_Å": 2.2, "r²SCAN": -0.443, "LDA": -0.722, "PBE0": -0.241, "ωB97M-V": 0.432, "Hartree–Fock": 0.425, "MP2": 0.637, "CCSD(T)": 0.42, "ZBL": 1.129, "Kr–C": 0.949, "Molière": 1.138}, {"distance_Å": 2.4, "r²SCAN": -0.789, "LDA": -0.978, "PBE0": -0.555, "ωB97M-V": 0.138, "Hartree–Fock": 0.051, "MP2": 0.409, "CCSD(T)": 0.119, "ZBL": 0.706, "Kr–C": 0.535, "Molière": 0.619}], "closest_approach": {"about": "The turning point of a head-on collision with that energy in the centre-of-mass frame, by interpolating each method's energies.", "values": [{"energy_eV": 1, "distance_Å": {"r²SCAN": 1.914, "LDA": 1.85, "PBE0": 1.932, "ωB97M-V": 2.045, "Hartree–Fock": 2.061, "MP2": 2.081, "CCSD(T)": 2.045, "ZBL": 2.251, "Kr–C": 2.182, "Molière": 2.242}, "formulas'_errors_in_%_of_r²SCAN's_distance": {"ZBL": 17.6, "Kr–C": 14.0, "Molière": 17.2}, "of_the_methods_but_Hartree–Fock": {"spread_in_%_of_r²SCAN's_distance": 12.1, "against_ZBL": "all stop the atoms closer together"}}, {"energy_eV": 3, "distance_Å": {"r²SCAN": 1.685, "LDA": 1.629, "PBE0": 1.699, "ωB97M-V": 1.76, "Hartree–Fock": 1.789, "MP2": 1.773, "CCSD(T)": 1.779, "ZBL": 1.818, "Kr–C": 1.808, "Molière": 1.888}, "formulas'_errors_in_%_of_r²SCAN's_distance": {"ZBL": 7.8, "Kr–C": 7.3, "Molière": 12.0}, "of_the_methods_but_Hartree–Fock": {"spread_in_%_of_r²SCAN's_distance": 8.9, "against_ZBL": "all stop the atoms closer together"}}, {"energy_eV": 10, "distance_Å": {"r²SCAN": 1.332, "LDA": 1.304, "PBE0": 1.333, "ωB97M-V": 1.346, "Hartree–Fock": 1.385, "MP2": 1.358, "CCSD(T)": 1.358, "ZBL": 1.404, "Kr–C": 1.419, "Molière": 1.512}, "formulas'_errors_in_%_of_r²SCAN's_distance": {"ZBL": 5.5, "Kr–C": 6.6, "Molière": 13.5}, "of_the_methods_but_Hartree–Fock": {"spread_in_%_of_r²SCAN's_distance": 4.1, "against_ZBL": "all stop the atoms closer together"}}, {"energy_eV": 30, "distance_Å": {"r²SCAN": 1.059, "LDA": 1.047, "PBE0": 1.058, "ωB97M-V": 1.062, "Hartree–Fock": 1.078, "MP2": 1.063, "CCSD(T)": 1.066, "ZBL": 1.077, "Kr–C": 1.094, "Molière": 1.185}, "formulas'_errors_in_%_of_r²SCAN's_distance": {"ZBL": 1.7, "Kr–C": 3.3, "Molière": 11.9}, "of_the_methods_but_Hartree–Fock": {"spread_in_%_of_r²SCAN's_distance": 1.8, "against_ZBL": "all stop the atoms closer together"}}, {"energy_eV": 100, "distance_Å": {"r²SCAN": 0.78, "LDA": 0.775, "PBE0": 0.78, "ωB97M-V": 0.781, "Hartree–Fock": 0.787, "MP2": 0.781, "CCSD(T)": 0.782, "ZBL": 0.769, "Kr–C": 0.783, "Molière": 0.851}, "formulas'_errors_in_%_of_r²SCAN's_distance": {"ZBL": -1.3, "Kr–C": 0.4, "Molière": 9.2}, "of_the_methods_but_Hartree–Fock": {"spread_in_%_of_r²SCAN's_distance": 1.0, "against_ZBL": "all stop the atoms farther apart"}}, {"energy_eV": 300, "distance_Å": {"r²SCAN": 0.543, "LDA": 0.541, "PBE0": 0.543, "ωB97M-V": 0.543, "Hartree–Fock": 0.545, "MP2": 0.543, "CCSD(T)": 0.544, "ZBL": 0.538, "Kr–C": 0.548, "Molière": 0.582}, "formulas'_errors_in_%_of_r²SCAN's_distance": {"ZBL": -0.9, "Kr–C": 1.0, "Molière": 7.2}, "of_the_methods_but_Hartree–Fock": {"spread_in_%_of_r²SCAN's_distance": 0.4, "against_ZBL": "all stop the atoms farther apart"}}, {"energy_eV": 1000, "distance_Å": {"r²SCAN": 0.3469, "LDA": 0.3462, "PBE0": 0.3469, "ωB97M-V": 0.347, "Hartree–Fock": 0.3478, "MP2": 0.3471, "CCSD(T)": 0.3472, "ZBL": 0.3407, "Kr–C": 0.3452, "Molière": 0.3485}, "formulas'_errors_in_%_of_r²SCAN's_distance": {"ZBL": -1.8, "Kr–C": -0.5, "Molière": 0.5}, "of_the_methods_but_Hartree–Fock": {"spread_in_%_of_r²SCAN's_distance": 0.3, "against_ZBL": "all stop the atoms farther apart"}}, {"energy_eV": 3000, "distance_Å": {"r²SCAN": 0.2035, "LDA": 0.2033, "PBE0": 0.2034, "ωB97M-V": 0.2035, "Hartree–Fock": 0.2036, "MP2": 0.2035, "CCSD(T)": 0.2035, "ZBL": 0.2067, "Kr–C": 0.207, "Molière": 0.2033}, "formulas'_errors_in_%_of_r²SCAN's_distance": {"ZBL": 1.6, "Kr–C": 1.8, "Molière": -0.1}, "of_the_methods_but_Hartree–Fock": {"spread_in_%_of_r²SCAN's_distance": 0.1, "against_ZBL": "all stop the atoms closer together"}}]}, "momentum_transfer_cross_section": {"about": "The classical scattering integral of 1 − cos θ over the impact area, at that energy in the centre-of-mass frame, by our own quadrature. A calculated curve counts only where it's positive, so the pair's attraction is left out. The nuclear stopping is the energy that the moving atom loses to one at rest, integrated over the impact area, and so is that area times half its loss in a head-on collision. It's for the elements' mean masses, and leaves out electronic stopping.", "values": [{"energy_eV": 100, "area_Å²": {"r²SCAN": 2.35, "LDA": 2.32, "PBE0": 2.35, "ωB97M-V": 2.35, "Hartree–Fock": 2.4, "MP2": 2.35, "CCSD(T)": 2.36, "ZBL": 2.32, "Kr–C": 2.4, "Molière": 2.85}, "formulas'_errors_in_%_of_r²SCAN's_area": {"ZBL": -1.5, "Kr–C": 2.1, "Molière": 21.2}, "nuclear_stopping": {"Be on Y": {"energy_in_the_laboratory_eV": 110, "eV_Å²": {"r²SCAN": 43.3, "ZBL": 42.6}}, "Y on Be": {"energy_in_the_laboratory_eV": 1087, "eV_Å²": {"r²SCAN": 427.0, "ZBL": 421.0}}}}, {"energy_eV": 300, "area_Å²": {"r²SCAN": 1.22, "LDA": 1.21, "PBE0": 1.22, "ωB97M-V": 1.22, "Hartree–Fock": 1.23, "MP2": 1.22, "CCSD(T)": 1.22, "ZBL": 1.19, "Kr–C": 1.23, "Molière": 1.43}, "formulas'_errors_in_%_of_r²SCAN's_area": {"ZBL": -2.6, "Kr–C": 1.2, "Molière": 17.5}, "nuclear_stopping": {"Be on Y": {"energy_in_the_laboratory_eV": 330, "eV_Å²": {"r²SCAN": 67.2, "ZBL": 65.5}}, "Y on Be": {"energy_in_the_laboratory_eV": 3260, "eV_Å²": {"r²SCAN": 663.0, "ZBL": 646.0}}}}, {"energy_eV": 1000, "area_Å²": {"r²SCAN": 0.522, "LDA": 0.52, "PBE0": 0.522, "ωB97M-V": 0.522, "Hartree–Fock": 0.525, "MP2": 0.522, "CCSD(T)": 0.522, "ZBL": 0.506, "Kr–C": 0.523, "Molière": 0.56}, "formulas'_errors_in_%_of_r²SCAN's_area": {"ZBL": -3.1, "Kr–C": 0.2, "Molière": 7.3}, "nuclear_stopping": {"Be on Y": {"energy_in_the_laboratory_eV": 1101, "eV_Å²": {"r²SCAN": 96.1, "ZBL": 93.1}}, "Y on Be": {"energy_in_the_laboratory_eV": 10865, "eV_Å²": {"r²SCAN": 948.0, "ZBL": 918.0}}}}, {"energy_eV": 3000, "area_Å²": {"r²SCAN": 0.204, "LDA": 0.203, "PBE0": 0.204, "ωB97M-V": 0.204, "Hartree–Fock": 0.204, "MP2": 0.204, "CCSD(T)": 0.204, "ZBL": 0.203, "Kr–C": 0.206, "Molière": 0.205}, "formulas'_errors_in_%_of_r²SCAN's_area": {"ZBL": -0.4, "Kr–C": 1.2, "Molière": 0.5}, "nuclear_stopping": {"Be on Y": {"energy_in_the_laboratory_eV": 3304, "eV_Å²": {"r²SCAN": 112.0, "ZBL": 112.0}}, "Y on Be": {"energy_in_the_laboratory_eV": 32595, "eV_Å²": {"r²SCAN": 1110.0, "ZBL": 1100.0}}}}]}, "electronic_states": {"about": "In r²SCAN. The screening is the energy as a share of the bare nuclei's repulsion. The spin is the excess of electrons with one spin over those with the other, or 2S. Where S² is well over S(S + 1), the determinant mixes several spin states, and its spin needn't be the true ground state's. Other methods' spins are given where their lowest configuration's differs. A dipole is positive if the second atom's end is. The next configuration's energy is over the lowest's, and is given only where one that was run lies within 1 eV. It has to differ in its numbers of σ, π, δ or φ electrons, or of doubly filled orbitals.", "values": [{"distance_Å": 0.1, "screening": 0.478, "electrons": "19 σ, 18 π, 6 δ", "spin": 5, "S²": 8.75, "highest_filled_level_eV": -4.14, "dipole_D": 0.75, "next_configuration_eV": 0.78, "starts_tried": 15}, {"distance_Å": 0.125, "screening": 0.412, "electrons": "19 σ, 18 π, 6 δ", "spin": 5, "S²": 8.75, "highest_filled_level_eV": -4.14, "dipole_D": 0.7, "next_configuration_eV": 0.57, "starts_tried": 16}, {"distance_Å": 0.15, "screening": 0.358, "electrons": "19 σ, 18 π, 6 δ", "spin": 5, "S²": 8.75, "highest_filled_level_eV": -4.15, "dipole_D": 0.67, "next_configuration_eV": 0.51, "starts_tried": 16}, {"distance_Å": 0.2, "screening": 0.276, "electrons": "19 σ, 18 π, 6 δ", "spin": 5, "S²": 8.75, "highest_filled_level_eV": -4.23, "dipole_D": 0.69, "spin_in_other_methods": {"LDA": 1, "ωB97M-V": 1, "CCSD(T)": 1}, "next_configuration_eV": 0.5, "starts_tried": 16}, {"distance_Å": 0.25, "screening": 0.223, "electrons": "19 σ, 18 π, 6 δ", "spin": 5, "S²": 8.75, "highest_filled_level_eV": -4.31, "dipole_D": 0.76, "spin_in_other_methods": {"LDA": 1, "ωB97M-V": 1, "MP2": 1, "CCSD(T)": 1}, "next_configuration_eV": 0.33, "starts_tried": 20}, {"distance_Å": 0.3, "screening": 0.185, "electrons": "19 σ, 20 π, 4 δ", "spin": 1, "S²": 0.76, "highest_filled_level_eV": -3.75, "dipole_D": 0.03, "spin_in_other_methods": {"Hartree–Fock": 5}, "next_configuration_eV": 0.24, "starts_tried": 18}, {"distance_Å": 0.35, "screening": 0.153, "electrons": "19 σ, 20 π, 4 δ", "spin": 1, "S²": 0.76, "highest_filled_level_eV": -3.65, "dipole_D": -0.22, "next_configuration_eV": 0.77, "starts_tried": 15}, {"distance_Å": 0.4, "screening": 0.125, "electrons": "19 σ, 20 π, 4 δ", "spin": 1, "S²": 0.76, "highest_filled_level_eV": -3.66, "dipole_D": -0.26, "starts_tried": 15}, {"distance_Å": 0.45, "screening": 0.102, "electrons": "19 σ, 20 π, 4 δ", "spin": 1, "S²": 0.76, "highest_filled_level_eV": -3.73, "dipole_D": -0.19, "starts_tried": 14}, {"distance_Å": 0.5, "screening": 0.0846, "electrons": "19 σ, 20 π, 4 δ", "spin": 1, "S²": 0.76, "highest_filled_level_eV": -3.9, "dipole_D": -0.09, "starts_tried": 14}, {"distance_Å": 0.6, "screening": 0.0599, "electrons": "19 σ, 20 π, 4 δ", "spin": 1, "S²": 0.76, "highest_filled_level_eV": -3.73, "dipole_D": 0.11, "next_configuration_eV": 0.73, "starts_tried": 12}, {"distance_Å": 0.7, "screening": 0.0441, "electrons": "19 σ, 20 π, 4 δ", "spin": 1, "S²": 0.77, "highest_filled_level_eV": -3.43, "dipole_D": 0.49, "next_configuration_eV": 0.02, "starts_tried": 19}, {"distance_Å": 0.8, "screening": 0.0326, "electrons": "20 σ, 19 π, 4 δ", "spin": 1, "S²": 0.76, "highest_filled_level_eV": -4.54, "dipole_D": 3.68, "next_configuration_eV": 0.37, "starts_tried": 18}, {"distance_Å": 0.9, "screening": 0.0239, "electrons": "20 σ, 19 π, 4 δ", "spin": 1, "S²": 0.76, "highest_filled_level_eV": -4.45, "dipole_D": 4.21, "next_configuration_eV": 0.46, "starts_tried": 14}, {"distance_Å": 1.0, "screening": 0.0172, "electrons": "20 σ, 19 π, 4 δ", "spin": 1, "S²": 0.77, "highest_filled_level_eV": -4.34, "dipole_D": 4.6, "next_configuration_eV": 0.42, "starts_tried": 19}, {"distance_Å": 1.1, "screening": 0.0123, "electrons": "20 σ, 19 π, 4 δ", "spin": 1, "S²": 0.77, "highest_filled_level_eV": -4.25, "dipole_D": 4.85, "next_configuration_eV": 0.36, "starts_tried": 19}, {"distance_Å": 1.2, "screening": 0.00888, "electrons": "20 σ, 19 π, 4 δ", "spin": 1, "S²": 0.78, "highest_filled_level_eV": -4.18, "dipole_D": 4.95, "next_configuration_eV": 0.33, "starts_tried": 19}, {"distance_Å": 1.3, "screening": 0.00651, "electrons": "20 σ, 19 π, 4 δ", "spin": 1, "S²": 0.8, "highest_filled_level_eV": -4.15, "dipole_D": 4.88, "next_configuration_eV": 0.35, "starts_tried": 19}, {"distance_Å": 1.4, "screening": 0.00487, "electrons": "20 σ, 19 π, 4 δ", "spin": 1, "S²": 0.84, "highest_filled_level_eV": -4.15, "dipole_D": 4.55, "next_configuration_eV": 0.45, "starts_tried": 15}, {"distance_Å": 1.5, "screening": 0.00371, "electrons": "20 σ, 19 π, 4 δ", "spin": 1, "S²": 0.9, "highest_filled_level_eV": -4.03, "dipole_D": 4.09, "next_configuration_eV": 0.62, "starts_tried": 15}, {"distance_Å": 1.6, "screening": 0.00283, "electrons": "20 σ, 19 π, 4 δ", "spin": 1, "S²": 0.92, "highest_filled_level_eV": -3.76, "dipole_D": 3.8, "spin_in_other_methods": {"Hartree–Fock": 3}, "next_configuration_eV": 0.35, "starts_tried": 16}, {"distance_Å": 1.8, "screening": 0.00156, "electrons": "20 σ, 19 π, 4 δ", "spin": 1, "S²": 0.88, "highest_filled_level_eV": -3.11, "dipole_D": 4.15, "spin_in_other_methods": {"LDA": 3, "PBE0": 3, "ωB97M-V": 3, "Hartree–Fock": 5, "CCSD(T)": 3}, "next_configuration_eV": 0.01, "starts_tried": 18}, {"distance_Å": 2.0, "screening": 0.000383, "electrons": "21 σ, 18 π, 4 δ", "spin": 3, "S²": 3.82, "highest_filled_level_eV": -3.52, "dipole_D": 1.71, "spin_in_other_methods": {"Hartree–Fock": 1}, "next_configuration_eV": 0.48, "starts_tried": 19}, {"distance_Å": 2.2, "screening": -0.000434, "electrons": "21 σ, 18 π, 4 δ", "spin": 3, "S²": 3.81, "highest_filled_level_eV": -3.65, "dipole_D": 2.12, "spin_in_other_methods": {"Hartree–Fock": 1}, "next_configuration_eV": 0.56, "starts_tried": 20}, {"distance_Å": 2.4, "screening": -0.000843, "electrons": "21 σ, 18 π, 4 δ", "spin": 3, "S²": 3.81, "highest_filled_level_eV": -3.7, "dipole_D": 2.45, "spin_in_other_methods": {"Hartree–Fock": 1}, "next_configuration_eV": 0.35, "starts_tried": 23}]}, "convergence_with_the_basis": [{"distance_Å": 0.2, "r²SCAN_eV": {"double_zeta": 3113.2, "triple_zeta": 3100.9, "quadruple_zeta": 3099.9}, "triple_over_quadruple_in_%": 0.0}, {"distance_Å": 0.5, "r²SCAN_eV": {"double_zeta": 380.8, "triple_zeta": 379.9, "quadruple_zeta": 379.7}, "triple_over_quadruple_in_%": 0.0}, {"distance_Å": 1.1, "r²SCAN_eV": {"double_zeta": 25.38, "triple_zeta": 25.18, "quadruple_zeta": 25.13}, "triple_over_quadruple_in_%": 0.2}, {"distance_Å": 1.6, "r²SCAN_eV": {"double_zeta": 4.035, "triple_zeta": 3.973, "quadruple_zeta": 3.959}, "triple_over_quadruple_in_%": 0.4}], "against_VASP": {"about": "How close VASP's PAW files can come. These are other runs than those above: r²SCAN without spin and with Fermi smearing of 0.3 eV, for the pair and its atoms, so that both codes treat spin and occupations alike. The values are free energies. VASP had its PBE-made files, a cubic box of 11 Å and the stated cutoff. Its error is against PySCF with all electrons, and includes those of its frozen cores, its overlapping spheres, its cutoff and its box, and that of PySCF's basis. The box's reached 3.5% in tests with Cs, at 3 eV. VASP's error is given as a percentage only where the all-electron repulsion is over 3 eV. A null is a run that didn't converge or finish, as VASP's may not where its spheres overlap far.", "values": [{"distance_Å": 0.6, "all_electrons_eV": 224.2, "VASP_eV": {"Be and Y_sv at 400 eV": 159.2, "Be_sv and Y_sv at 400 eV": null, "Be_sv_GW and Y_sv_GW at 900 eV": 246.2}, "error_in_%": {"Be and Y_sv at 400 eV": -29.0, "Be_sv_GW and Y_sv_GW at 900 eV": 9.8}}, {"distance_Å": 0.7, "all_electrons_eV": 141.2, "VASP_eV": {"Be and Y_sv at 400 eV": 102.4, "Be_sv and Y_sv at 400 eV": 177.7, "Be_sv_GW and Y_sv_GW at 900 eV": 150.3}, "error_in_%": {"Be and Y_sv at 400 eV": -27.4, "Be_sv and Y_sv at 400 eV": 25.8, "Be_sv_GW and Y_sv_GW at 900 eV": 6.4}}, {"distance_Å": 0.8, "all_electrons_eV": 91.49, "VASP_eV": {"Be and Y_sv at 400 eV": 66.92, "Be_sv and Y_sv at 400 eV": 117.5, "Be_sv_GW and Y_sv_GW at 900 eV": 94.03}, "error_in_%": {"Be and Y_sv at 400 eV": -26.9, "Be_sv and Y_sv at 400 eV": 28.4, "Be_sv_GW and Y_sv_GW at 900 eV": 2.8}}, {"distance_Å": 0.9, "all_electrons_eV": 59.48, "VASP_eV": {"Be and Y_sv at 400 eV": 45.17, "Be_sv and Y_sv at 400 eV": 77.36, "Be_sv_GW and Y_sv_GW at 900 eV": 60.01}, "error_in_%": {"Be and Y_sv at 400 eV": -24.1, "Be_sv and Y_sv at 400 eV": 30.0, "Be_sv_GW and Y_sv_GW at 900 eV": 0.9}}, {"distance_Å": 1.0, "all_electrons_eV": 38.56, "VASP_eV": {"Be and Y_sv at 400 eV": 31.06, "Be_sv and Y_sv at 400 eV": 49.46, "Be_sv_GW and Y_sv_GW at 900 eV": 38.67}, "error_in_%": {"Be and Y_sv at 400 eV": -19.5, "Be_sv and Y_sv at 400 eV": 28.3, "Be_sv_GW and Y_sv_GW at 900 eV": 0.3}}, {"distance_Å": 1.1, "all_electrons_eV": 25.07, "VASP_eV": {"Be and Y_sv at 400 eV": 21.32, "Be_sv and Y_sv at 400 eV": 30.43, "Be_sv_GW and Y_sv_GW at 900 eV": 25.14}, "error_in_%": {"Be and Y_sv at 400 eV": -15.0, "Be_sv and Y_sv at 400 eV": 21.4, "Be_sv_GW and Y_sv_GW at 900 eV": 0.3}}, {"distance_Å": 1.2, "all_electrons_eV": 16.51, "VASP_eV": {"Be and Y_sv at 400 eV": 14.66, "Be_sv and Y_sv at 400 eV": 18.51, "Be_sv_GW and Y_sv_GW at 900 eV": 16.6}, "error_in_%": {"Be and Y_sv at 400 eV": -11.2, "Be_sv and Y_sv at 400 eV": 12.1, "Be_sv_GW and Y_sv_GW at 900 eV": 0.6}}, {"distance_Å": 1.3, "all_electrons_eV": 11.12, "VASP_eV": {"Be and Y_sv at 400 eV": 10.22, "Be_sv and Y_sv at 400 eV": 11.6, "Be_sv_GW and Y_sv_GW at 900 eV": 11.21}, "error_in_%": {"Be and Y_sv at 400 eV": -8.1, "Be_sv and Y_sv at 400 eV": 4.3, "Be_sv_GW and Y_sv_GW at 900 eV": 0.9}}, {"distance_Å": 1.4, "all_electrons_eV": 7.716, "VASP_eV": {"Be and Y_sv at 400 eV": 7.294, "Be_sv and Y_sv at 400 eV": 7.736, "Be_sv_GW and Y_sv_GW at 900 eV": 7.78}, "error_in_%": {"Be and Y_sv at 400 eV": -5.5, "Be_sv and Y_sv at 400 eV": 0.3, "Be_sv_GW and Y_sv_GW at 900 eV": 0.8}}, {"distance_Å": 1.5, "all_electrons_eV": 5.487, "VASP_eV": {"Be and Y_sv at 400 eV": 5.299, "Be_sv and Y_sv at 400 eV": 5.459, "Be_sv_GW and Y_sv_GW at 900 eV": 5.52}, "error_in_%": {"Be and Y_sv at 400 eV": -3.4, "Be_sv and Y_sv at 400 eV": -0.5, "Be_sv_GW and Y_sv_GW at 900 eV": 0.6}}, {"distance_Å": 1.6, "all_electrons_eV": 3.909, "VASP_eV": {"Be and Y_sv at 400 eV": 3.843, "Be_sv and Y_sv at 400 eV": 3.93, "Be_sv_GW and Y_sv_GW at 900 eV": 3.924}, "error_in_%": {"Be and Y_sv at 400 eV": -1.7, "Be_sv and Y_sv at 400 eV": 0.5, "Be_sv_GW and Y_sv_GW at 900 eV": 0.4}}, {"distance_Å": 1.8, "all_electrons_eV": 1.787, "VASP_eV": {"Be and Y_sv at 400 eV": 1.81, "Be_sv and Y_sv at 400 eV": 1.83, "Be_sv_GW and Y_sv_GW at 900 eV": 1.802}}]}, "notes_on_the_results": {"doubts": ["At 1.3, 1.4, 1.5, 1.6, 1.8 Å a coupled-cluster amplitude is over 0.25, so one determinant describes the pair poorly, and MP2 and CCSD(T) are less sure there."]}, "run_times": ["a free atom's levels in PySCF, in r²SCAN and then Hartree–Fock, to choose its frozen core, 2 runs (1 atoms): 2 to 4 s each on 16 vCPUs (AMD EPYC).", "all-electron runs of a free atom in PySCF: a search of its configurations in r²SCAN, and then LDA, PBE0, ωB97M-V, Hartree–Fock, MP2 and CCSD(T), 2 runs (1 atoms): 8 to 431 s each on 16 vCPUs (AMD EPYC).", "all-electron runs of the pair at each distance in PySCF: a search of its configurations in r²SCAN, and then LDA, PBE0, ωB97M-V, Hartree–Fock, MP2 and CCSD(T) (2 atoms): 4,190 s on 16 vCPUs (AMD EPYC).", "a search of the pair's configurations, in all-electron Hartree–Fock in PySCF (2 atoms): 1,062 s on 16 vCPUs (AMD EPYC).", "all-electron runs of a free atom in PySCF, from each high-spin filling of its s and d orbitals: r²SCAN, LDA, PBE0, ωB97M-V, Hartree–Fock, MP2 and CCSD(T) (1 atoms): 219 s on 16 vCPUs (AMD EPYC).", "all-electron r²SCAN single points without spin in PySCF, of the pair and its atoms (2 atoms): 104 s on 16 vCPUs (AMD EPYC)."]}